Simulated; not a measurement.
{"formula": "SmGa", "space_group": "Cmcm", "property": "orbital make-up of the electronic states", "method": {"name": "r²SCAN, with Löwdin's projections of the states", "program": "our DFT code", "known_error": "In our tests on 61 crystals, our DFT code and VASP agreed within 0.05 eV on a centre and 1 point on a share nine times in ten, but another choice of orbitals often changes a share by 10 to 60% of itself, and typically moves a centre by 0.1 eV, or by 0.3 for an early metal's d and 0.7 for a metal's p."}, "notes": ["Our DFT code projects the states on free atoms' orbitals, made orthogonal by Löwdin's method, and our own script averages over energy, so counts and shares are approximate.", "A shell's centre is the mean energy of the middle 80% of its filled states, over all its element's atoms, and its marks are the means around their 10% and 90% points. Its count includes its share of the bonds, so a formally empty shell has one too.", "Energies are from the Fermi level, and states are counted down to −17 eV. A shell may have gaps between its marks, so its centre is a mean and needn't be a level. Weight in a distant band can pull a mark far out, and the centre too.", "Densities of states are of both spins, and are converged to about 5%, except beside narrow peaks and in dips. Those at the Fermi level are averaged over about 0.1 eV, so beside a steep edge they take in its tail.", "The rest of the states lies in shells that aren't named, such as most elements' outer s, or in no orbital, as between the atoms. Most metals' empty p shells aren't projected on, so their neighbours' counts and shares take in part of that weight.", "The d shell of Sm is wide enough to take in part of the neighbours' states, so its weight in the filled states and at the Fermi level can be too high.", "The remaining notes are on the crystal's structure and ground state.", "Sm is calculated as trivalent, with its 4f electrons held in the core, so their moment and levels are left out. Its PAW file is pslibrary's, regenerated with an added f projector that was set by agreement with VASP."], "caution": "The crystal's structure or ground state is in some doubt; see the notes after the results.", "values": {"filled_shells": {"Sm 5d": {"electrons_per_atom": 2.0, "centre_eV": -1.39, "lower_mark_eV": -5.4, "upper_mark_eV": -0.2}, "Ga 4s": {"electrons_per_atom": 1.1, "centre_eV": -5.97, "lower_mark_eV": -7.8, "upper_mark_eV": -3.1}, "Ga 4p": {"electrons_per_atom": 2.3, "centre_eV": -1.58, "lower_mark_eV": -5.3, "upper_mark_eV": -0.3}}, "states_at_the_fermi_level_per_eV_per_atom": 0.68, "mean_states_per_eV_per_atom_in_ranges_from_the_fermi_level": {"−1.5 to 0 eV": 0.94, "−0.3 to 0 eV": 0.86, "0 to 0.3 eV": 0.57, "0 to 1.5 eV": 0.57}, "shares_at_the_fermi_level_percent": {"Sm 5d": 67, "Ga 4p": 28, "Ga 4s": 1, "the rest": 5}, "states_at_the_fermi_level_per_eV_per_atom_of_its_element": {"Sm 5d": 0.9, "Ga 4s": 0.009, "Ga 4p": 0.38}}, "structure": {"cell": {"a": 4.412, "b": 11.103, "c": 4.135}, "sites": [["Sm", "4c", 0, 0.1397, 0.25], ["Ga", "4c", 0, 0.4283, 0.25]], "relaxed_in": "r²SCAN", "starting_structure": "a calculated one from the Materials Project"}, "ground_state": {"method": "r²SCAN", "program": "our DFT code", "energy_above_hull_meV_per_atom": 0, "magnetic_order_without_4f_moments": "ferromagnetic"}, "notes_on_the_results": {"notes": ["Within 1.5 eV of the Fermi level the density of states, per eV and atom and averaged over about 0.1 eV, is highest (1.62) at −0.55 eV. It stays above half of that from −0.93 to −0.12 eV. Within 1.5 eV of the Fermi level it is lowest (0.39) at the upper end of that range.", "The remaining notes are on the crystal's structure and ground state.", "DFT often gives a metal weak moments, outside its 4f shells, that the real one lacks, so this one's may not be real."]}, "run_times": {"this_property": ["Our DFT code, r²SCAN single point with density of states (4 atoms, 9×9×9 k-mesh, 16×16×16 k-mesh for the density of states, spin-polarised): 42 s on 16 vCPUs (AMD EPYC)."]}}